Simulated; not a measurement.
{"formula": "Zr6PdAs2", "space_group": "P-62m", "property": "Bader charges", "method": {"name": "r²SCAN, with Bader's analysis of the density", "program": "our DFT code", "known_error": "In our tests on over 100 crystals, our DFT code's and VASP's mean charges of an element differed by 0.01 e in the median, and by about 0.3 e at most, in perchlorates, where our DFT code's match a calculation with all the electrons."}, "notes": ["Sites are numbered by element in the order of the structure's list, and are given only where an element's atoms differ by 0.05 e or more.", "A Bader charge is not an oxidation state: in a salt it's usually smaller, and in an alloy it also counts how the atoms share the space.", "Our own script averages the atoms' charges, and gives any maximum of the density on a bond between two like atoms of a non-metal or metalloid to those atoms.", "Electrons between the atoms, as in an electride, count as an atom's unless the density has a maximum there."], "values": {"mean_charges_e": {"Zr": 1.0, "Pd": -2.22, "As": -1.87}, "charges_of_unlike_sites_e": {"Zr1": 0.93, "Zr2": 1.06}, "mean_basin_volumes_Å3": {"Zr": 17.6, "Pd": 24.7, "As": 25.6}}, "structure": {"cell": {"a": 7.56, "c": 3.664}, "sites": [["Zr", "3f", 0.4146, 0, 0], ["Zr", "3g", 0.742, 0, 0.5], ["Pd", "1a", 0, 0, 0], ["As", "2d", "1/3", "2/3", 0.5]], "relaxed_in": "r²SCAN", "starting_structure": "a calculated one from the Open Quantum Materials Database"}, "ground_state": {"method": "r²SCAN", "program": "our DFT code", "energy_above_hull_meV_per_atom": 40, "magnetic_order": "none"}, "run_times": {"this_property": ["Our DFT code, r²SCAN single point with Bader charges (9 atoms, 686 k-points): 36 s on 4 vCPUs (AMD EPYC)."]}}